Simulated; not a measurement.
{"property": "XPS core-level shifts at a defect", "host": "hafnon, HfSiO₄", "formula": "HfSiO4", "space_group": "I4_1/amd", "defect": "Bi on a site of Hf", "symbol": "Bi_Hf(+1)", "charge": 1, "series": ["Core-level shifts of Bi in hafnon, HfSiO₄", "Core-level shifts of the host's atoms around a guest on a site of Hf in hafnon, HfSiO₄"], "method": "Every value is calculated by DFT, and not measured, in the plane-wave PAW program VASP 6.6.1. The cell has 180 sites, on a lattice from r²SCAN in our DFT code, with one mean-value k-point, a cutoff of 410 eV and the PAW files Bi_d, Hf_sv_GW, O and Si_GW. The start is the lowest state of this charge in an earlier search of many sites, shapes and spins, in r²SCAN and HSE06. Its relaxation is in the meta-GGA r²SCAN, as a closed shell. That state's bonds, charges and core levels are used to choose at most three atoms, within 5.5 Å of the defect. On that structure, r²SCAN, the screened hybrid HSE06 and the GGA PBEsol give each one's binding energy as the difference of two total energies (ΔSCF), without and with a whole core hole. Its electron leaves the cell, the valence electrons relax, and the atoms and the other core electrons are held. The hole has no spin, and there is no spin–orbit coupling. Such an energy holds a constant of the PAW file, so only its shift is given, from a reference in the same supercell. Our own code aligns each cell with the perfect one by its far atoms' core levels, and takes out the potential of a charged defect's images, as Kumagai and Oba's point charges (Phys. Rev. B 89, 195205) in the crystal's calculated static permittivity. Bader charges are from critic2, with the smooth valence density summed in the whole density's basins, so they can differ from all-electron ones. The warm-ups start from neutral atoms' density, which in a charged cell draws a harmless warning from VASP's mixer (BRMIX).", "definitions": "A positive shift is to a higher binding energy. It's that between two peaks of one sample, with one Fermi level, in the limit of few defects. A defect that moves the Fermi level also moves all the peaks together, which isn't counted. A charged defect's own potential is counted, with no screening by free carriers or by a nearby defect of the other sign. The initial-state part is from the Kohn–Sham core level in the ground state, and the screening part is the rest, which is negative where the electrons screen the hole better than at the reference. The final state is the one that an SCF with a closed shell reached, and there are no satellites, widths or intensities. Few atoms lie beside a dilute defect, so a shift doesn't show that its peak could be seen. A small v is a vacancy.", "lab_check": "This method missed its lab check, whose mark was a mean miss of 25%. On 36 shifts of a host's atom with one or two known bonds changed, r²SCAN's mean miss was 0.63 eV, or 56% of the measured shifts' mean size (59% in HSE06 and 52% in PBEsol). Of the 34 that were measured at 0.3 eV or more, it gave 33 the right sign and 1 almost no shift, but it gave the smaller shift of Si–H in silicon the wrong sign. All are lines of O, C, Si, Ge or As, so no metal's line was checked, and none was measured at a lone defect in a bulk crystal. They are of the same bond at a surface, at an interface or in a film, where its strain, screening and charge differ. Our shift was too large in 13 of the 14 where our defect was charged (mostly O–H), and too small in 15 of the 22 where it was neutral. On 6 shifts between two forms of a guest, mostly in heavily doped or implanted samples, r²SCAN's mean miss was 2.55 eV (89%), with every sign right. Most of that miss is from two shifts in SiO₂ between forms of opposite charge, which it made about 2.5 times too large.", "known_error": "In our tests in r²SCAN, a cell about twice as large moved 35 shifts at 16 charged defects by a mean 0.02 eV (1.5% of their mean size) and at most 0.08, and 12 shifts at 6 neutral ones by a mean 0.04 eV (6%) and at most 0.15, at a deep defect in silicon. A cutoff of 600 eV with harder PAW files for the light elements moved 20 shifts by a mean 0.01 eV (0.7%). Like atoms' core levels in the perfect cells differ by up to 0.04 eV, and mostly by under 0.01, so a shift of under 0.1 eV means little. Searching 47 defects again, with three times the random moves, found a state that was over 0.1 eV lower at 5 of their 154 stable charges (3%), all in oxides.", "notes": ["Bi's PAW file holds its 5s and 5p shells frozen. It wasn't tested, but in our tests on gas molecules such files made W's and Pt's 4f shifts 31 and 4% larger than all-electron ΔSCF's in PySCF.", "In our tests on a few gas molecules, the frozen core of this PAW file for Si made Si 2p shifts about 10% larger than all-electron ΔSCF's in PySCF with bonds to F or Cl, and about 20% with bonds to O."], "lines": [{"line": "Bi 4f", "atom": "Bi1", "which": "the defect's own Bi", "neighbours_in_r²SCAN": "8 O at 2.14 to 2.28 Å", "Bader_charge_in_r²SCAN_e": 2.71, "against": "the line of Bi_Hf(-1) in the same crystal", "note": "With the hole the lowest empty level lies only 0.02 eV in r²SCAN above the highest filled one, at this k-point, and the far atoms feel only part of the charge that they do of a hole in the perfect crystal (55% in r²SCAN). So some charge may have fallen towards that hole, or another final state may lie close by, and this shift is less sure.", "shift_eV": {"r²SCAN": 2.14, "HSE06": 2.45}, "no_value": {"PBEsol": "With the core hole, a level was partly filled."}, "agreement_between_methods": "The two methods agree on the sign. They span 0.31 eV, or 14% of their mean size.", "parts_in_r²SCAN_eV": {"initial_state": 2.76, "screening": -0.62}, "alignment_and_images_included_in_r²SCAN_eV": 0.54, "reference_sites_in_r²SCAN": [{"neighbours": "8 O at 2.28 to 2.44 Å", "Bader_charge_e": 2.15}]}, {"line": "O 1s", "atom": "O3", "which": "the O whose bonds the defect changes most, or one of several such, which is on or near a site of its own, 2.1 Å from the nearest part of the defect", "neighbours_in_r²SCAN": "1 Si at 1.65 Å, 1 Bi at 2.14 Å and 1 Hf at 2.26 Å", "Bader_charge_in_r²SCAN_e": -1.38, "against": "the line of O in the perfect crystal", "shift_eV": {"r²SCAN": 0.54, "HSE06": 0.62, "PBEsol": 0.49}, "agreement_between_methods": "The three methods agree on the sign. They span 0.13 eV, or 24% of their mean size.", "parts_in_r²SCAN_eV": {"initial_state": 1.04, "screening": -0.5}, "alignment_and_images_included_in_r²SCAN_eV": 0.31, "reference_sites_in_r²SCAN": [{"neighbours": "1 Si at 1.62 Å and 2 Hf at 2.12 to 2.26 Å", "Bader_charge_e": -1.48}]}, {"line": "Si 2p", "atom": "Si11", "which": "of the Si at and around the defect, the one with the largest initial-state shift, which is on or near a site of its own, 3.0 Å from the nearest part of the defect", "neighbours_in_r²SCAN": "4 O at 1.61 to 1.64 Å", "Bader_charge_in_r²SCAN_e": 3.18, "against": "the line of Si in the perfect crystal", "shift_eV": {"r²SCAN": 0.44, "HSE06": 0.47, "PBEsol": 0.41}, "agreement_between_methods": "The three methods agree on the sign. They span 0.06 eV, or 14% of their mean size.", "parts_in_r²SCAN_eV": {"initial_state": 0.5, "screening": -0.06}, "alignment_and_images_included_in_r²SCAN_eV": 0.31, "reference_sites_in_r²SCAN": [{"neighbours": "4 O at 1.62 Å", "Bader_charge_e": 3.19}]}], "structure_in_r²SCAN": {"shape": "One Bi lies on an 8-fold site of Hf, with 8 O at 2.14 to 2.28 Å.", "largest_force_eV_per_Å": 0.02, "triplet_above_the_closed_shell_at_this_structure_and_k_point_eV": 1.9, "nearest_and_most_shifted_atoms": {"columns": "atom, x, y and z (Å from the defect's middle), Bader charge (e), and initial-state shift (eV; Bi 4f, Hf 4f, O 1s and Si 2p) from its own site in the perfect crystal, or for one of the defect's own atoms from its reference", "rows": ["Bi1 0.000 0.000 0.000 +2.71 +2.76", "O2 2.106 0.000 0.381 -1.38 +1.04", "O3 -2.105 0.000 0.381 -1.38 +1.04", "O4 0.000 -2.106 -0.380 -1.38 +1.04", "O5 0.000 2.106 -0.380 -1.38 +1.04", "O6 1.224 0.001 -1.928 -1.42 +0.79", "O7 -1.224 -0.001 -1.928 -1.42 +0.79", "O8 -0.001 1.224 1.929 -1.42 +0.79", "O9 0.001 -1.224 1.929 -1.42 +0.79", "Si10 0.000 0.000 -3.017 +3.19 +0.50", "Si11 0.000 0.000 3.018 +3.18 +0.50", "Si12 3.305 0.000 1.511 +3.19 +0.45", "Si13 -3.305 0.000 1.511 +3.19 +0.46", "Si14 0.000 -3.306 -1.509 +3.19 +0.46", "Si15 -0.001 3.306 -1.509 +3.19 +0.46", "Hf16 3.332 0.002 -1.519 +2.74 +0.27"]}, "references": {"Bi_Hf(-1)": "One Bi lies on an 8-fold site of Hf, with 8 O at 2.28 to 2.44 Å."}, "primitive_cell_Å": ["3.2906 3.2906 2.9854", "-3.2906 -3.2906 2.9854", "3.2906 -3.2906 -2.9854"], "supercell_matrix": [[3, 1, 1], [-1, 0, 2], [-2, -3, -2]], "nearest_image_Å": 13.7}, "run_times": ["r²SCAN relaxation in VASP, with core levels and a triplet's single point, 2 runs (180 atoms): 1,546 to 1,589 s each on 16 vCPUs (AMD EPYC, Intel Xeon).", "r²SCAN relaxation of the perfect cell in VASP, with core levels (180 atoms): 632 s on 16 vCPUs (AMD EPYC).", "r²SCAN single point in VASP, and its Bader charges in critic2, 3 runs (180 atoms): 301 to 487 s each on 16 vCPUs (AMD EPYC, Intel Xeon).", "r²SCAN single points without a core hole and with each, in VASP, from a semilocal warm-up, 4 runs (180 atoms): 677 to 4,835 s each on 16 vCPUs (AMD EPYC).", "HSE06 single point without a core hole, in VASP, from a semilocal warm-up, 3 runs (180 atoms): 2,183 to 3,377 s each on 16 vCPUs (AMD EPYC).", "HSE06 single point with a core hole, in VASP, from a semilocal warm-up, 6 runs (180 atoms): 1,925 to 3,148 s each on 16 vCPUs (AMD EPYC, Intel Xeon).", "PBEsol single points without a core hole and with each, in VASP, from a semilocal warm-up, 4 runs (180 atoms): 372 to 1,964 s each on 16 vCPUs (AMD EPYC, Intel Xeon).", "PBEsol single point without a core hole, in VASP, from a semilocal warm-up (180 atoms): 259 s on 16 vCPUs (AMD EPYC)."]}